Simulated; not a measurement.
{"formula": "K2GaSb2", "space_group": "Pnma", "property": "effective masses", "method": {"name": "r²SCAN+rVV10 without spin–orbit coupling or phonons, as the bare bands' conductivity masses, averaged over each edge's carriers at 300 K", "program": "The DFT code and BoltzTraP2 26.3.1", "known_error": "We have no test on bands as narrow as its holes', whose masses depend strongly on the functional, and whose real carriers often hop as small polarons, while in our tests the electrons' masses of 12 semiconductors were 8% off HSE06's."}, "notes": ["A carrier's mass is the harmonic mean over directions.", "The distance to the next band is the least at one k-point, among the states within 0.1 eV of the edge.", "Spin–orbit coupling splits a degenerate valence top, and can make the holes' density-of-states mass lighter.", "Coordinates of k are in the reciprocal axes of the conventional cell.", "The remaining notes are on the crystal's structure and ground state.", "The gap in r²SCAN+rVV10 is typically 20 to 30% too narrow, by our tests."], "structure": {"cell": {"a": 15.055, "b": 10.28, "c": 9.085}, "sites": [["K", "8d", 0.0159, 0.0275, 0.2269], ["K", "8d", 0.2338, 0.5299, 0.5906], ["Ga", "4c", 0.0941, 0.25, 0.5843], ["Ga", "4c", 0.3209, 0.25, 0.7766], ["Sb", "4c", 0.1517, 0.25, 0.8501], ["Sb", "4c", 0.2016, 0.25, 0.3646], ["Sb", "4c", 0.3714, 0.25, 0.504], ["Sb", "4c", 0.4309, 0.25, 0.9984]], "relaxed_in": "r²SCAN+rVV10", "starting_structure": "a calculated one from the Materials Project"}, "values": {"electron_mass_mₑ": 0.91, "electron_masses_by_direction_mₑ": {"along a": 0.48, "along b": 1.5, "along c": 1.9}, "electron_density_of_states_mass_mₑ": 1.3, "effective_density_of_conduction_states_at_300_K_per_cm3": 3.5e+19, "conduction_bottom_at": "Γ", "distance_to_the_next_conduction_band_eV": 0.28, "hole_mass_mₑ": 3.5, "hole_masses_by_direction_mₑ": {"along a": 1.6, "along b": 8.9, "along c": 9.3}, "hole_density_of_states_mass_mₑ": 9.0, "effective_density_of_valence_states_at_300_K_per_cm3": 6.7e+20, "valence_top_at": "zone-boundary point k = (0, 0.5, 0.5)", "distance_to_the_next_valence_band_eV": 0.0}, "ground_state": {"method": "r²SCAN+rVV10", "program": "dft", "energy_above_hull_meV_per_atom": 0, "magnetic_order": "none"}, "notes_on_the_results": {"notes": ["Two bands meet at the valence top, to within 5 meV."]}, "run_times": {"this_property": ["r²SCAN+rVV10 single point with band energies, 7 runs (40 atoms, 8 k-points): from 18 s (bands at 2 k-points) to 4.9 min (bands at 246 k-points) on 16 vCPUs, summing to 16 min.", "BoltzTraP2, band interpolation and Boltzmann transport (40 atoms, 10 bands, 555 irreducible k-points): 6 s on 4 vCPUs (AMD EPYC).", "Together these used 4.3 vCPU-hours."]}}